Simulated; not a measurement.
{"step": "Mo(PF3)3* → Mo(PF3)2* + PF3*", "face": "Mo₅Si₃(110)", "about": "Part of a network of reactions for the thermal atomic layer deposition of Mo5Si3 on itself. The slab was cut from the crystal at rev-vdW-DF2's lattice (a = 9.661, c = 4.905 Å), and is 6.8 Å thick, with its lowest 39% of atoms held and Si outermost. In rev-vdW-DF2 it had the lowest surface energy of 18 endings of 3 low-index faces that aren't polar, each in its smallest cell, at chemical potentials midway between those of the film's equilibria with its two neighbouring solids. In rev-vdW-DF2's tests of this slab with Cl, CO and an adatom, a finer k-mesh than the energies' moved an energy of adsorption by up to 0.01 eV (0.7%), a wider cell (where the site was the same) by 0.010 eV (0.5%), and more held layers by 0.11 eV (5.8%), where the percentages are of those energies' mean size.", "method": "Plane-wave PAW DFT in our DFT code. rev-vdW-DF2 made the structures and vibrations, from starts that learned potentials proposed, and r²SCAN+rVV10, optB88-vdW and RPBE are single points on those structures. optB88-vdW is close kin to rev-vdW-DF2, so their agreement shows little, and RPBE has no dispersion, so it binds large fragments too weakly. A star marks what is adsorbed. Each fragment is alone in its cell on a clean face, where a film that grows is crowded and rough. Energies are electronic, with no zero-point energy unless they say so. The slab is Mo50Si40, with its lowest 35 atoms held, in a cell of 1.68 nm² by 25 Å, with a dipole correction. Its k-mesh is 2×2 shifted for structures and 3×3 shifted for energies, which are extrapolated from a Gaussian smearing of 0.2 eV. Each energy had a search for lower electronic states. rev-vdW-DF2's also tested for a magnet, and the other methods have spin only where it found one. Reactants and products are each at their lowest found, and apart, from runs that aren't among those timed here.", "search": "The learned potential PET-MAD began 18 scans and 40 guesses with the bonds half made, and refined the lowest, which it also tried at 24 other places.", "known_errors": ["Against 9 binding energies of H, O and small molecules on Ru, Rh and Ir, derived from measurements, the mean absolute error was 0.33 eV (29% of the mean size) in rev-vdW-DF2, 0.49 (43%) in r²SCAN+rVV10, 0.33 (29%) in optB88-vdW and 0.29 (25%) in RPBE. In rev-vdW-DF2, all of them were too strong. RPBE's error is mostly that of NH₃ and two alkanes, which it binds too weakly or not at all. In rev-vdW-DF2, 7 differences between them of over 0.2 eV (0.61 on average) were 25% off, and 100% had the right sign. So rev-vdW-DF2 missed our pass mark (0.2 eV and 25%, with differences under 50% off and 85% right in sign). Trends between faces are barely tested. No measured case had a halogen, a precursor or a large ligand, or was on Mo or a compound.", "In all 26 whole reactions that were checked against tabulated enthalpies (of metal halides, carbonyls and RuO₄), all four methods put the way from the gaseous precursor to the film too far uphill, by a mean 1.6 to 1.9 eV a molecule (47% to 57% of the mean size). Their spread doesn't show this error, and how it's shared among the steps is unknown.", "A random 162 steps were searched again on PET-MAD alone, about three times as hard and from another seed. In rev-vdW-DF2 its top was over 0.1 eV lower (about 14% of a typical barrier) in 24, and that much higher in 11. Only 10 of the lower ones were converged saddles that lead to the products, and those were at most 0.5 eV lower.", "As a test of the program alone, VASP made r²SCAN+rVV10 single points on the same structures for 1099 steps of smaller fragments without spin. Its barriers differed from our DFT code's by a mean 0.004 eV (0.6% of their mean size), and by at most 0.03."], "outcome": "Its barrier is unknown, which doesn't show that the step is slow. DFT converged no saddle on the lowest proposed path, and gave no sound estimate of its top.", "reaction_energy_eV": {"rev-vdW-DF2": 0.19, "r²SCAN+rVV10": 0.27, "optB88-vdW": 0.17, "RPBE": 0.0, "range": "0.27 eV, 171% of their mean size (0.10 eV without RPBE)", "signs": "too near zero to tell"}, "notes": ["Whatever has over nine atoms other than H is in a wider cell than the rest. Each energy is taken against its own cell's clean slab."], "run_times": ["a search for a fragment's poses with the learned potential PET-MAD (103 atoms): 2,199 s on 16 vCPUs (Intel Xeon).", "a search for a step's saddles with the learned potential PET-MAD (103 atoms): 2,107 s on 16 vCPUs (AMD EPYC).", "rev-vdW-DF2 search for a saddle and its ends in our DFT code, with the learned potential PET-MAD choosing the steps (103 atoms): 3,475 s on 16 vCPUs (AMD EPYC).", "rev-vdW-DF2 relaxation of a slab in our DFT code (90 atoms): 49 s on 16 vCPUs (AMD EPYC).", "rev-vdW-DF2 single point on a slab in our DFT code, with a search for lower electronic states, 2 runs (90 atoms): 79 to 846 s each on 16 vCPUs (AMD EPYC, Intel Xeon).", "r²SCAN+rVV10 single point on a slab in our DFT code, with a search for lower electronic states (90 atoms): 182 s on 16 vCPUs (AMD EPYC).", "optB88-vdW single point on a slab in our DFT code, with a search for lower electronic states (90 atoms): 248 s on 16 vCPUs (Intel Xeon).", "RPBE single point on a slab in our DFT code, with a search for lower electronic states (90 atoms): 86 s on 16 vCPUs (AMD EPYC).", "rev-vdW-DF2 relaxation of a held top in our DFT code, with the learned potential PET-MAD choosing the steps (103 atoms): 201 s on 16 vCPUs (Intel Xeon)."]}